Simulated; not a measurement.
{"kind": "the pinning of a ferroelectric domain wall by a point defect", "material": "AlN", "phase": "wurtzite (P6₃mc), whose non-polar parent has flat hexagonal layers. That phase is assumed, and needn't be the stable one, nor switch in practice", "condition": "a bulk crystal strained across its polar axis, by +4% in both directions, with c relaxed, as in a film", "wall": "180° wall on (10-10), the zigzag inversion boundary IDB*", "defect": "Y in place of Al, neutral", "site": "at (0.333, 0.667, 0) of the non-polar parent's cell", "method": "Plane-wave PAW DFT at 0 K, with no applied field and no zero-point energy, in our DFT code, whose builds are named with the runs below. The main method is r²SCAN+rVV10, on whose forces the structures were relaxed. The periodic cell has 216 sites and two walls, and is 25 Å long. Its vectors are held at the clean cell's, midway through a step. The defect repeats every 9.7 Å along the wall, one to 94 Å², and every energy is for that area. One wall was put at 4 places, 2.8 Å apart. At each, the defect began on its own site, wherever the switching had carried that, and its diffusion wasn't searched. Deep in a domain the defect lies 7.5 Å or more from either wall. Each time DFT relaxed it, the learned potential PET-MAD then relaxed 11 shaken copies, and DFT tried the lowest other forms that it found, and those from the wall's other places, if any. A wall's stated distance leaves out any slide or lean of under a fifth of a step. At its lowest place, the host's moves and any empty site count from a clean cell whose wall lies only about there, which can shift them by 0.1 Å or more. A climbing elastic band joins each place to the next. It began on the clean wall's path, and on another too where PET-MAD found a lower one from other orders of the moving rows. The wall was held flat, so that all the rows of atoms in one plane reverse together, and PET-MAD proposed the band's steps. A wall that moves row by row meets lower barriers. The values in r²SCAN, PBEsol, LDA and HSE06 are single points on the main method's structures, stretched to each one's own lattice, which tend to agree better than separate relaxations would. Our DFT code's energies are on a shifted 2×2×1 k-mesh, at a cutoff of 540 eV (510 in HSE06). Its search for lower electronic states was on for each of those points, which were closed shells, without spin.", "numerical_checks": "For 55 cases in AlN, GaN and ZnO, a cell of 1.5 or 2 times the area, with longer columns, changed 54 bindings by 0.012 eV on average (7% of their mean size, and 0.15 eV at most, though some under 0.04 eV rose by half or more), and one by 0.22 eV, or 46% (GaN's N vacancy with a charge of +3, which took another form in the wider cell). But the barrier through the defect, less the clean wall's, fell in 46 of the 47 that have one, on average by about 100% of its mean size, and in nine enough to change its sign. For three defects in PbTiO₃, at 2.25 times the area, those two changes were 27% and 87%. For six at HfO₂'s Pbca wall, at twice the area, they were 7% and 104%, and for a charged vacancy the second changed sign. At another of HfO₂'s (010) walls three bindings fell by 8 to 38%, most for a charged vacancy that had held the wall partway through a step. So barriers, and such bindings, hold only for the cell that is named. Other walls of fluorites, and the niobates, hadn't been compared so. In 16 cases VASP's bindings on the same structures differed by 4% on average. Three times as many shaken copies changed none of 15 defects in AlN, HfO₂ and PbTiO₃ by over 1 meV, but shakes can miss a lower form altogether. Only fluorites can have had such starts, and the method says if they did. ", "series": ["The 180° wall on (10-10), the zigzag inversion boundary IDB*, in AlN, a bulk crystal strained across its polar axis, by +4% in both directions, with c relaxed, as in a film, with a defect at (0.333, 0.667, 0) of the non-polar parent's cell, in a supercell of 216 sites, changing the defect", "The 180° wall on (10-10), the zigzag inversion boundary IDB*, in AlN, with Y in place of Al, neutral, at (0.333, 0.667, 0) of the non-polar parent's cell, changing the biaxial strain"], "lab_check": "No measured barrier or binding energy was found, nor any directly measured wall energy, so those are unchecked. The main method met five of six marks on walls' structure and gap, which were set beforehand. At GaN's (10-10) wall one domain's Ga layers lie 7.5 pm along c from the other's N layers, against a measured 8 ± 1 (7% less), and the wall expands by 4.7 pm, against 0 ± 4, which is the miss (1.7% of the planes' spacing; Labat et al., doi:10.1021/acsnano.5b03857). That plane is lower than (11-20), as is seen. The gap there is unchanged within 0.4%, where luminescence suggests a fall of 0.55% (arXiv:1607.04036). That met its mark only barely, so small changes of a gap shouldn't be trusted. In GaN with 31% Sc, the steps between facing columns are 2% larger for the metals, and 15% smaller for N, than those imaged in a film that its authors modelled at that share (arXiv:2312.08645).", "frame": "The wall lies in the xy plane, with the domain A above it and B below, and a step moves it upwards, so that B grows. From the non-polar parent, A's cations are shifted against its anions towards +x, and B's towards −x, and at a 90° wall both towards +z as well. A row is a line of atoms along x.", "meanings": "The binding energy is how far the lowest of the wall's places lies below the defect deep in the domain that it prefers. It's about zero or negative for a defect that repels the wall. The highest climb is the largest rise from any place to a later one as the wall passes, where steps beyond those calculated are taken to have the clean barrier.", "binding_energy_eV": {"r²SCAN+rVV10": 0.195, "r²SCAN": 0.189, "PBEsol": 0.197, "LDA": 0.205, "HSE06": 0.198}, "energy_deep_in_B_less_that_deep_in_A_eV": {"r²SCAN+rVV10": 0.0, "r²SCAN": 0.0, "PBEsol": 0.0, "LDA": 0.0, "HSE06": 0.0}, "clean_wall's_barrier_eV": {"r²SCAN+rVV10": 2.007, "r²SCAN": 2.039, "PBEsol": 1.765, "LDA": 1.817, "HSE06": 1.975}, "barrier_of_the_step_through_the_defect_upwards_and_downwards_eV": {"r²SCAN+rVV10": [2.202, 1.978], "r²SCAN": [2.237, 2.019], "PBEsol": [1.926, 1.715], "LDA": [1.984, 1.764], "HSE06": [2.167, 1.946]}, "highest_climb_to_pass_the_defect_upwards_and_downwards_eV": {"r²SCAN+rVV10": [2.211, 2.202], "r²SCAN": [2.237, 2.228], "PBEsol": [1.972, 1.962], "LDA": [2.032, 2.022], "HSE06": [2.181, 2.173]}, "agreement": "The methods agree on the sign of the defect's binding energy to the wall, and span 8% of the largest value. The methods agree on the sign of the barrier of the step through the defect, as the mean of its two directions, less the clean wall's, and span 37% of the largest value. The methods agree on the sign of the highest climb to pass the defect, in the harder direction, less the clean wall's barrier, and span 7% of the largest value.", "as_the_wall_passes": {"states": ["defect deep in A", "wall 3.7 Å below the defect", "top of band 1", "wall 0.9 Å below the defect", "top of band 2", "wall 1.9 Å above the defect", "top of band 3", "wall 4.7 Å above the defect", "defect deep in B"], "energies_eV": {"r²SCAN+rVV10": [0.0, -0.013, 1.927, -0.195, 2.007, 0.029, 2.016, 0.003, 0.0], "r²SCAN": [0.0, -0.014, 1.961, -0.189, 2.048, 0.03, 2.047, 0.003, 0.0], "PBEsol": [0.0, -0.008, 1.678, -0.197, 1.729, 0.013, 1.774, 0.002, 0.0], "LDA": [0.0, -0.008, 1.725, -0.205, 1.78, 0.015, 1.827, 0.002, 0.0], "HSE06": [0.0, -0.01, 1.887, -0.198, 1.968, 0.022, 1.983, 0.003, 0.0]}}, "in_r²SCAN+rVV10": {"clean_wall_energy_mJ_per_m2": 208, "single_domain": {"lattice_Å": {"a": 3.228, "c": 4.846}, "tensile_stress_GPa": {"a": 16.4, "c": 0.0}, "change_of_polarisation_as_the_wall_passes_by_Berry_phases_µC_per_cm2": 232.2}, "deep_in_A": {"Y in place of Al": {"distances_to_the_nearest_counter_ions_Å": [2.19, 2.19, 2.21, 2.24, 2.68], "Bader_charge": 2.0}, "furthest_move_of_a_host_atom": "N, by 0.32 Å"}, "deep_in_B": {"Y in place of Al": {"distances_to_the_nearest_counter_ions_Å": [2.19, 2.19, 2.21, 2.24, 2.68], "Bader_charge": 2.0}, "furthest_move_of_a_host_atom": "N, by 0.32 Å"}, "at_the_lowest_of_the_wall's_places": {"Y in place of Al": {"distances_to_the_nearest_counter_ions_Å": [2.19, 2.19, 2.21, 2.31, 2.56], "Bader_charge": 2.0}, "furthest_move_of_a_host_atom": "N, by 0.32 Å"}}, "from_the_last_filled_level_to_the_first_empty_one_on_the_k-mesh_deep_in_A_deep_in_B_and_at_the_lowest_place_eV": {"r²SCAN+rVV10": [4.8, 4.8, 4.73], "HSE06": [5.54, 5.54, 5.49], "with_the_walls_and_no_defect": {"r²SCAN+rVV10": 4.79, "HSE06": 5.54}}, "structure_in_r²SCAN+rVV10": {"about": "The atoms within 3.9 Å of the defect at the lowest of the wall's places, in Å from it.", "atoms": ["Y 0.000 0.000 0.000", "N -0.331 1.853 1.120", "N -0.331 -1.853 1.120", "N 0.235 0.000 -2.195", "N 2.313 0.000 -0.022", "N -2.562 0.000 0.052", "Al 2.138 0.000 -1.971", "Al -2.212 -1.709 1.029", "Al -2.212 1.709 1.029", "Al 0.270 3.275 0.071", "Al 0.270 -3.275 0.071", "Al 2.726 1.609 0.943", "Al 2.726 -1.609 0.943", "Al 0.272 1.666 2.888", "Al 0.272 -1.666 2.888", "Al -0.330 1.637 -2.903", "Al -0.330 -1.637 -2.903", "Al -2.745 0.000 -1.935", "N 0.169 3.216 -1.892", "N 0.169 -3.216 -1.892", "N -0.246 0.000 3.765"]}, "run_times": ["r²SCAN+rVV10 relaxation of the unit cell in our DFT code, with starts or steps proposed by the learned potential PET-MAD, and its Berry phases, 2 runs (4 atoms): 26 to 50 s each on 8 vCPUs (AMD EPYC).", "r²SCAN+rVV10 relaxations and elastic bands of a clean wall in our DFT code, with starts or steps proposed by the learned potential PET-MAD (36 atoms): 492 s on 8 vCPUs (AMD EPYC).", "r²SCAN+rVV10 single points in our DFT code, with a search for lower electronic states (36 atoms): 27 s on 8 vCPUs (AMD EPYC).", "r²SCAN+rVV10 relaxations and elastic bands of the clean wall in the defect's cell, in our DFT code, with starts or steps proposed by the learned potential PET-MAD (216 atoms): 2,561 s on 16 vCPUs (AMD EPYC).", "r²SCAN+rVV10 relaxations of the defect with the wall at one place, in our DFT code, with starts or steps proposed by the learned potential PET-MAD, 6 runs (216 atoms): 129 to 228 s each on 16 vCPUs (AMD EPYC).", "r²SCAN+rVV10 relaxations in our DFT code, where the defect's forms at the wall's places differed, from each other's: 5 s on 16 vCPUs (AMD EPYC).", "r²SCAN+rVV10 elastic bands of one step of the wall, in our DFT code, with starts or steps proposed by the learned potential PET-MAD, 3 runs (216 atoms): 638 to 1,255 s each on 16 vCPUs (AMD EPYC, Intel Xeon).", "r²SCAN+rVV10 single points in our DFT code, with a search for lower electronic states, 2 runs (216 atoms): 228 to 918 s each on 16 vCPUs (Intel Xeon, Intel Xeon 6975P-C).", "r²SCAN relaxation of the unit cell in our DFT code, with starts or steps proposed by the learned potential PET-MAD, and its Berry phases, 2 runs (4 atoms): 22 to 28 s each on 8 vCPUs (AMD EPYC).", "r²SCAN single points in our DFT code, with a search for lower electronic states, 2 runs (216 atoms): 159 to 807 s each on 16 vCPUs (AMD EPYC, Intel Xeon).", "PBEsol relaxation of the unit cell in our DFT code, with starts or steps proposed by the learned potential PET-MAD, and its Berry phases, 2 runs (4 atoms): 20 to 32 s each on 8 vCPUs (AMD EPYC).", "PBEsol single points in our DFT code, with a search for lower electronic states, 2 runs (216 atoms): 157 to 376 s each on 16 vCPUs (AMD EPYC 9R45, Intel Xeon).", "LDA relaxation of the unit cell in our DFT code, with starts or steps proposed by the learned potential PET-MAD, and its Berry phases, 2 runs (4 atoms): 17 to 19 s each on 8 vCPUs (AMD EPYC).", "LDA single points in our DFT code, with a search for lower electronic states, 2 runs (216 atoms): 212 to 216 s each on 16 vCPUs (AMD EPYC, Intel Xeon).", "HSE06 relaxation of the unit cell in our DFT code, with starts or steps proposed by the learned potential PET-MAD, 2 runs (4 atoms): 19 to 23 s each on 8 vCPUs (AMD EPYC).", "HSE06 single points in our DFT code, with a search for lower electronic states (216 atoms): 3,242 s on 16 vCPUs (Intel Xeon 6975P-C).", "HSE06 single points in our DFT code, with a search for lower electronic states (216 atoms): 105 s on one H100."]}